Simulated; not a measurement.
{"formula": "Ba2AuIn7", "space_group": "P4mm", "property": "optical response and colour of a metal", "method": {"name": "r²SCAN", "program": "dft", "known_error": "In our tests on 21 metals, its reflectance near 633 nm missed the measured one by 4 percentage points in the median, but by 19 to 28 in copper, TiN and AuAl₂, and in an earlier test by 38 in VN."}, "notes": ["The spectrum is that of independent particles, without local fields or spin–orbit coupling. The free electrons' damping isn't calculated, but taken as 0.1 eV. The transitions between bands are smeared by 0.1 eV, and their lifetimes, which would smooth peaks and dips, are left out.", "A reflectance is a flat surface's at normal incidence, and the colour is that of its mirror reflection in daylight. They and ε are means over polarisations. The film is free-standing and has that mean ε, and the sunlight is AM1.5G. The sphere is far smaller than the wavelength, and a value for a range is a mean over photon energy.", "The lowest plasmon is taken as the first energy at which ε₁ rises through zero with an ε₂ under 2, or under 5 if that zero is sharp. The strongest peak of energy loss can lie far higher. Over 8 eV ε₁ often grazes zero, so the plasmon can be many eV wide, and another zero could have counted. Its energy hasn't been tested against measurement."], "caution": "The crystal's structure or ground state is in some doubt; see the notes after the results.", "values": {"unscreened_plasma_energy_of_free_electrons_eV": 4.42, "least_unscreened_plasma_energy_over_polarisations_eV": 3.11, "polarisation_of_plasmon_and_onset": "across c", "lowest_plasmon_eV": 10.46, "interband_onset_eV": null, "reflectance_percent": {"450 nm": 60, "550 nm": 59, "633 nm": 59, "650 nm": 59}, "permittivity_at_633_nm": {"ε1": -3.9, "ε2": 22}, "interband_ε2": {"0.5 eV": 44, "0.75 eV": 29, "1 eV": 19, "1.25 eV": 23, "1.5 eV": 30, "2 eV": 21, "3 eV": 14, "5 eV": 4.2}, "plasmonic_quality_−ε1/ε2_at_633_nm": 0.18, "colour_CIELAB": {"L*": 81, "a*": 0, "b*": -1, "C*": 1}, "sunlight_absorbed_by_an_opaque_piece_percent": 38, "daylight_through_a_10_nm_film_percent": 21, "width_of_hyperbolic_range_eV": 0.0, "absorption_of_a_small_sphere_in_water_um2_per_um3": {"400 to 700 nm": 14, "700 to 1350 nm": 5.4}, "mean_interband_ε2_from_800_to_2500_nm": 27}, "structure": {"cell": {"a": 4.888, "c": 12.14}, "sites": [["Ba", "1a", 0, 0, 0], ["Ba", "1b", 0.5, 0.5, 0.494], ["Au", "1a", 0, 0, 0.3731], ["In", "1a", 0, 0, 0.5983], ["In", "1b", 0.5, 0.5, 0.1152], ["In", "1b", 0.5, 0.5, 0.8805], ["In", "2c", 0.5, 0, 0.2574], ["In", "2c", 0.5, 0, 0.7423]], "relaxed_in": "r²SCAN", "starting_structure": "a guess, made by putting other elements into another crystal's structure, and relaxing or resizing it with learned potentials"}, "ground_state": {"method": "r²SCAN", "program": "dft", "energy_above_hull_meV_per_atom": 0, "magnetic_order": "none"}, "notes_on_the_results": {"notes": ["The free electrons' plasma energy is 4.42 eV (4.9 across c and 3.1 along c). The plasmon is given for light polarised across c, where the crystal conducts best. That polarisation's ε₁ first rises through zero at 1.30 eV, but with an ε₂ of 25 that is too damped to count as a plasmon. The lowest zero that is sharp, or has little loss, is the plasmon at 10.46 eV.", "Up to 8 eV, the mean ε₂ of the transitions between bands has a local peak of 30 at 1.5 eV. For light polarised across c, the ε₂ of the transitions between bands is already over 1 at 0.3 eV, the lowest energy that is looked at, so no onset is given. A clear window, in which it stays under 1 just above the plasmon, is looked for only where the plasmon lies under 5 eV.", "At 633 nm, depending on the polarisation, it reflects 60% across c and 57% along c, a contrast of 4 points by the unrounded values.", "The absorption of a small sphere of it in water has no strong, clear peak between 0.5 and 5 eV, but rises to 117 μm² per μm³ by 5 eV. The sphere's plasmon needs ε₁ near −3.5 and a small ε₂.", "From 1.47 eV to 1.84 eV, ε₁ is negative for one polarisation and positive for another, and that is the widest of several such stretches. But to count as hyperbolic it has to be larger in size than ε₂ in both, and no such range is 0.05 eV wide. Within that stretch it comes nearest at 1.55 eV, where ε is −5.3 + 31i across c and 4.8 + 28i along c.", "The remaining notes are on the crystal's structure and ground state.", "Learned potentials relaxed some other structures of this formula and put them higher, and DFT didn't calculate them, so one may still be lower."]}, "run_times": {"this_property": ["r²SCAN single point with independent-particle optics (10 atoms, 200 k-points, 155 bands, k·p interpolation between the k-points): 2.1 min on 4 vCPUs (AMD EPYC)."]}}